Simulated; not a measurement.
{"formula": "LiSr2ReO6", "space_group": "I4/m", "property": "refractive index and optical absorption", "method": {"name": "r²SCAN by independent particles, moved to HSE06's gap, without excitons, local fields, phonons or spin–orbit coupling", "program": "dft", "known_error": "In our tests on 54 crystals with direct gaps over 1.2 eV, it missed the refractive index measured below the gap by 3% on average, while Abbe numbers were about a quarter too high, and absorption near the edge was often only half the measured."}, "notes": ["If p, d or f levels of Re form a band edge, spin–orbit coupling mixes them, which can brighten a weak or forbidden transition, though not one that parity forbids.", "The onsets share the error of HSE06's gap. In our tests on 25 oxides of early transition metals to which it gave 2 to 4 eV, HSE06 missed the measured gap, mostly an edge of absorption, by 0.4 eV on average, and was usually too wide.", "Coordinates of k are in the reciprocal axes of the conventional cell.", "The remaining notes are on the crystal's structure and ground state.", "The gap in r²SCAN is typically 20 to 30% too narrow, by our tests."], "structure": {"cell": {"a": 5.527, "c": 7.969}, "sites": [["Li", "2a", 0, 0, 0], ["Sr", "4d", 0, 0.5, 0.25], ["Re", "2b", 0, 0, 0.5], ["O", "4e", 0, 0, 0.2643], ["O", "8h", 0.2245, 0.3033, 0]], "relaxed_in": "r²SCAN", "starting_structure": "a calculated one from the Materials Project"}, "values": {"refractive_index_at_long_wavelengths": 2.22, "electronic_permittivity": 4.93, "refractive_index_at_589_nm": 2.34, "refractive_index_at_589_nm_by_polarisation": {"across c": 2.34, "along c": 2.33}, "birefringence_at_long_wavelengths": 0.003, "birefringence_at_589_nm": 0.006, "abbe_number": 13, "onset_of_direct_absorption_at_1_per_μm_eV": 3.64, "onset_above_band_gap_eV": 0.35, "onset_of_direct_absorption_at_10_per_μm_eV": 3.88, "direct_absorption_at_589_nm_per_μm": 0, "efficiency_of_an_ideal_solar_cell_0.5_μm_thick_by_direct_absorption_percent": 1.0}, "ground_state": {"method": "r²SCAN", "program": "dft", "energy_above_hull_meV_per_atom": 0, "magnetic_order": "none"}, "notes_on_the_results": {"notes": ["Every transition is moved up by 0.95 eV, which makes the least direct gap 3.30 eV, as in HSE06. That is also its band gap, to within 0.02 eV.", "The transition across r²SCAN's least direct gap, at the zone-boundary point k = (0.5, 0.5, 0), is forbidden or nearly so: its Kane energy 2|p|²/m is under 0.01 eV. The first transition at that point whose mean Kane energy is 1 eV or more lies 0.69 eV higher.", "Direct absorption that is under 1 per μm, but can still matter in a thick piece, begins at the least direct gap of 3.30 eV.", "The polarisations' onsets lie close together: their spread, from where one reaches 1 per μm to where all do, is 0.05 eV.", "Up to 10 eV, the mean ε₂, smoothed, has peaks of 10 at 4.3 eV and 7.5 at 4.9 eV."]}, "run_times": {"this_property": ["HSE06 single point with band energies (10 atoms, 4×4×4 k-mesh, bands at 3 k-points): 18 s on 16 vCPUs (AMD EPYC).", "r²SCAN single point with independent-particle optics, 2 runs (10 atoms, 5×5×5 k-mesh): 11 s (1 k-point for the optics, 30 empty bands) and 1.8 min (43 empty bands) on 4 vCPUs (AMD EPYC).", "Together these used 13 vCPU-minutes."]}}